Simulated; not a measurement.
{"formula": "NaLi6SbO6", "space_group": "R-3m", "property": "band gap", "method": {"name": "HSE06, without phonons or spin–orbit coupling, but for the values that name the coupling", "program": "dft", "known_error": "In our tests on crystals other than halides to which it gave 4 to 6 eV, HSE06 missed 14 measured band gaps by 0.4 eV on average, nearly always too narrow, and 28 edges of absorption by as much, either way."}, "notes": ["The change that spin–orbit coupling makes to the gap is from HSE06 made self-consistent with it."], "structure": {"cell": {"a": 8.192, "c": 7.054}, "sites": [["Na", "3a", 0, 0, 0], ["Li", "18g", 0.3441, 0, 0.5], ["Sb", "3b", 0, 0, 0.5], ["O", "18h", 0.1179, 0.8821, 0.6574]], "relaxed_in": "r²SCAN", "starting_structure": "a calculated one, made by putting other elements into a structure from the Materials Project or the Crystallography Open Database and relaxing it with the learned potential PET-OMat"}, "values": {"band_gap_eV": 4.68, "gap_type": "direct", "valence_top_at": "Γ", "conduction_bottom_at": "Γ", "least_direct_gap_eV": 4.68, "band_gap_with_spin_orbit_eV": 4.68, "least_direct_gap_with_spin_orbit_eV": 4.68}, "ground_state": {"method": "r²SCAN", "program": "dft", "energy_above_hull_meV_per_atom": 0, "band_gap_eV": 3.68, "band_gap_with_spin_orbit_eV": 3.68, "magnetic_order": "none"}, "run_times": {"this_property": ["HSE06 single point with band energies (14 atoms, 54 k-points, bands at 2 k-points): 18 s on 16 vCPUs (Intel Xeon).", "HSE06 single point (14 atoms, 28 k-points): 6 s on 16 vCPUs (Intel Xeon).", "HSE06+SOC single point (14 atoms, 28 k-points): 42 s on 16 vCPUs (Intel Xeon).", "Together these used 18 vCPU-minutes."]}}